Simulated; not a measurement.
{"formula": "PaSiBr", "space_group": "R-3m", "property": "one free layer's structure and bands, and the energy to peel it off the crystal", "method": {"name": "r²SCAN+rVV10", "program": "dft", "known_error": "Layers with moments or a Hubbard U are all but untested against measurement, and in our tests of r²SCAN+rVV10 on others its exfoliation energies lay within the wide scatter of measurements for three crystals and 35% under the one measurement for a fourth, and of gapless layers only graphene has been compared, whose work function it put 0.3 eV too low."}, "notes": ["The layer's values leave out spin–orbit coupling.", "The free layer keeps the order of spins that it has within the crystal, and no other was tried.", "Without a Hubbard U, r²SCAN can turn an insulating oxide or halide with moments into a metal, so the real layer may have a gap.", "With f moments and little or no gap, the free layer can settle with other f orbitals filled than the crystal has, which isn't checked directly, and which probably made an exfoliation energy about 75% too large in one test.", "The shortest contact between the crystal's layers is Br–Br.", "The layer was relaxed with about 14 Å of vacuum between its images, keeping its symmetry, and wasn't tested for distortions or unstable vibrations. Its cell is converged to about 0.3% by its stress, with any steps made between relaxations in fixed cells.", "The space group and the ground state are the bulk crystal's, as are the sizes of the errors in the later notes, though their warnings about the method hold for the layer too.", "The remaining notes are on the crystal's structure and ground state.", "Few compounds of Pa have been made, so a missing competing phase is likelier than usual.", "A partly filled 5f shell has several states in r²SCAN, and a calculation can end in one that is up to 0.1 eV per atom above the lowest, with another gap and another ranking of the magnetic orders. In our tests, r²SCAN's volumes for metals with moments on uranium, plutonium or americium ran from 6% too small to 15% too large.", "The ground state's moments on protactinium are the spins alone, without the orbital moments that spin–orbit coupling brings. The real moments on protactinium, and their order, may be quite different, and in many such metals they vanish.", "DFT can miss strong correlation in the 5f bands of protactinium, so the real states at the Fermi level may be quite different.", "Without a U, r²SCAN+rVV10 can turn an insulating oxide or halide with moments into a metal.", "r²SCAN+rVV10 can give a metal moments that are too large, or that the real one lacks, and can choose the wrong order."], "caution": "The crystal's structure or ground state is in some doubt; see the notes after the results.", "structure": {"free_layer": {"layer_group_in_its_standard_setting": "p-3m1", "cell": {"a": 4.024, "b": 4.024, "gamma": 120.0}, "columns": ["element", "x", "y", "height_Å", "moment_within_its_sphere_μB"], "atoms": [["Pa", 0.0, 0.0, -1.8, 0.82], ["Pa", 0.0, 0.0, 1.8, 0.82], ["Si", 0.6667, 0.3333, -0.015, -0.02], ["Si", 0.3333, 0.6667, 0.015, -0.02], ["Br", 0.3333, 0.6667, -3.794, -0.01], ["Br", 0.6667, 0.3333, 3.794, -0.01]], "relaxed_in": "r²SCAN+rVV10"}, "bulk_crystal": {"cell": {"a": 4.024, "c": 32.015}, "sites": [["Pa", "6c", 0, 0, 0.0562], ["Si", "6c", 0, 0, 0.3338], ["Br", "6c", 0, 0, 0.2151]], "relaxed_in": "r²SCAN+rVV10", "starting_structure": "a calculated one from the Open Quantum Materials Database"}}, "values": {"exfoliation_energy_meV_per_Å2": 15.5, "exfoliation_energy_meV_per_atom": 36, "layer_band_gap_eV": 0.0, "layer_states_at_fermi_level_per_eV_per_atom": 0.49, "layer_work_function_eV": 4.05, "layer_magnetic_order": "ferromagnetic", "layer_net_moment_μB_per_formula_unit": 1.07, "layer_thickness_between_outermost_nuclei_Å": 7.59, "layer_strain_when_freed_percent": 0.0, "layer_spacing_in_the_crystal_Å": 10.67, "shortest_contact_between_layers_Å": 3.87}, "ground_state": {"method": "r²SCAN+rVV10", "program": "dft", "energy_above_hull_meV_per_atom": 8, "magnetic_order": "ferromagnetic", "kind_of_order_is_decided_in_this_method": false}, "notes_on_the_results": {"notes": ["The remaining notes are on the crystal's structure and ground state.", "The magnetic order is undecided, since the lowest states are too close to rank with confidence.", "Spin–orbit coupling takes the ground state's density of states at the Fermi level from 0.49 to 0.88 per eV per atom. So large a change may come from a sharp peak, and is then unreliable."]}, "run_times": {"this_property": ["r²SCAN+rVV10 single point, 4 runs (6 atoms, 1,372 k-points, spin-polarised): 10 to 81 s each on 16 vCPUs, summing to 2.6 min.", "r²SCAN+rVV10 single point, 2 runs (6 atoms, 196 k-points, spin-polarised, cell with vacuum): 36 to 41 s each on 4 vCPUs (Intel Xeon).", "r²SCAN+rVV10 relaxation in a fixed cell, 2 runs (6 atoms, 196 k-points, spin-polarised, cell with vacuum, 4 steps): 12 s each on 16 vCPUs (Intel Xeon).", "r²SCAN+rVV10 single point with band energies (6 atoms, 196 k-points, bands at 104 k-points, spin-polarised, cell with vacuum): 11 s on 16 vCPUs (Intel Xeon).", "Together these used 56 vCPU-minutes."]}}